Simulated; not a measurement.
{"formula": "IrO2", "space_group": "P4_2/mnm", "property": "pair of antisites", "of": {"defect": "Ir and O on each other's sites", "charge": 0}, "method": {"name": "r²SCAN supercell, relaxed in a fixed cell", "program": "dft", "known_error": "It wasn't checked against measurement; in seven tests a larger cell changed it by up to 0.34 eV, and may change it by more where the two atoms aren't neighbours or leave their sites."}, "notes": ["Two nearby atoms of unlike elements, from among Ir and O, were exchanged in a supercell of 72 atoms that repeats every 9.5 Å, and all atoms were relaxed in the fixed cell.", "The values leave out spin–orbit coupling."], "structure": {"cell": {"a": 4.487, "c": 3.162}, "sites": [["Ir", "2a", 0, 0, 0], ["O", "4f", 0.3086, 0.3086, 0]], "relaxed_in": "r²SCAN", "starting_structure": "a measured one from the Crystallography Open Database"}, "values": {"energy_to_exchange_two_nearby_atoms_eV": 6.94}, "ground_state": {"method": "r²SCAN", "program": "dft", "energy_above_hull_meV_per_atom": 0, "magnetic_order": "none"}, "notes_on_the_results": {"notes": ["The cheapest pair that stays exchanged is Ir–O (1.96 Å), whose exchange takes 6.94 eV.", "The mean distance to the atoms that were nearest to each site goes from 1.98 to 2.27 Å with O on Ir's site and from 1.98 to 2.23 Å with Ir on O's site. The distances that shorten by 0.4 Å or more, to under 3.6 Å, are 2 Ir–O from 2.79 to 2.15 Å, 1 Ir–O from 3.26 to 2.33 Å, 2 Ir–Ir from 4.05 to 3.31 Å, 2 Ir–O from 3.54 to 2.86 Å, 1 Ir–O from 3.92 to 3.35 Å, 2 Ir–O from 4.49 to 3.58 Å and 4 more, which may include new bonds. Besides, 1 O and 1 Ir move by 0.9 to 1.0 Å.", "A learned potential (PET-OMat) finds that Ir–O (1.96 Å) goes back, so DFT started that pair from the undistorted crystal. Ir–O (1.99 Å) doesn't count, since on relaxing one of the two atoms goes back to its own site. The relaxation kept any symmetry that the pair has, which may be all that stops its atoms from going back."]}, "run_times": {"this_property": ["The learned potential PET-OMat, relaxations of a supercell with an antisite pair (72 atoms, 2 defect positions): 47 s on 16 vCPUs (Intel Xeon).", "r²SCAN relaxation in a fixed cell, 5 runs (72 atoms, 3×3×3 k-mesh): from 9.3 min (4 steps) to 94 min (spin-polarised, 15 steps) on 16 vCPUs (AMD EPYC), summing to 2.9 h.", "r²SCAN single point, 5 runs: from 11 s (6 atoms, 2,160 k-points) to 11 min (72 atoms, 3×3×3 k-mesh, spin-polarised) on 16 vCPUs, summing to 30 min.", "r²SCAN single point (6 atoms, 324 k-points): 4 s on 4 vCPUs (AMD EPYC).", "Together these used 55 vCPU-hours.", "Its runs, timed or not, include those on the perfect crystal."]}}